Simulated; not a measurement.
{"material": "P-6m2 NbN(10-10) on Cmcm CaTi₂O₄(001)", "family": "joints between two conductors", "design": {"substrate": "CaTi2O4", "film": "NbN P-6m2", "fit": 1}, "method": "One abrupt interface between two stoichiometric slabs in vacuum, at 0 K, with the film strained to the substrate. Indices are on the axes of each space group's standard setting. Each crystal was relaxed beforehand in r²SCAN+rVV10 in VASP. The learned potential PET-MAD ranked its faces and endings, and with D3 chose the arrangement, and but for magnetic metals and some other magnets set the film's thinning and inner displacements and each slab's far face, which DFT holds as they are. r²SCAN+rVV10 in our DFT code (PAW, 480 eV, dipole correction) relaxed up to 6 Å on each side of the interface, and the same atoms of each slab alone, for up to three pairs of endings. The values are those of the pair with the highest work of separation less the cost of its two cuts, which is the potential's less what the bare slabs gain in DFT.", "check_against_measurements": {"summary": "The works were compared with published values for 30 pairs. The 6 pairs of solid elements, whose values rest on estimated surface energies, were 0.27 J/m² off (root mean square), but the 24 of a metal on a carbide, nitride or boride, mostly measured as liquid drops and then raised by 28% (the median by which the solid metals' calculated surface energies exceed their liquids' measured surface tensions), were 1.3 J/m² too high on average, and their differences hardly beat predicting none (1.15 against 1.26 J/m²). The work functions of 41 faces, nearly all of elements, were 0.31 eV off, and 0.11 eV too low on average. Works between other compounds, and the distance, are unchecked. About a fifth of the library was added after this comparison: most of its magnets, ordered alloys and semimetals, every crystal of over 24 atoms, and those with Pr, Nd or a noble gas.", "properties": {"work of separation": {"bar": "missed, with an error in a change of 1.18 J/m², against a bar of 0.45 and 1.44 for predicting no change", "least_change_taken_as_resolved": "1.45 J/m²"}, "contact potential": {"bar": "missed, with an error in a change of 0.41 eV, against a bar of 0.30 and 0.82 for predicting no change", "least_change_taken_as_resolved": "0.45 eV"}}}, "warnings": ["Nothing tests how far the two crystals would react in time, or whether this interface could be grown. Other faces, endings or oxygen contents can give very different values."], "substrate": {"formula": "CaTi2O4", "space_group": "Cmcm", "lattice_lengths_A": [3.07, 9.7, 10.027], "face": "(001)", "cells_in_the_ending": 1, "outer_planes_before_relaxing": "O, Ti at 0.4 Å, O at 1.1 Å, Ti at 1.7 Å", "on_the_relaxed_bare_face": "each element's outermost atom lies at a depth of 0.0 Å for O, 0.6 Å for Ti and 3.6 Å for Ca", "bare_work_function_eV": 2.86}, "film": {"formula": "NbN", "space_group": "P-6m2", "lattice_lengths_A": [2.948, 2.948, 2.873], "face": "(10-10)", "cells_in_the_ending": 1, "outer_planes_before_relaxing": "N, Nb at 0.9 Å, N at 2.6 Å", "on_the_relaxed_bare_face": "each element's outermost atom lies at a depth of 0.0 Å for N and 0.6 Å for Nb", "note": "The lattice lengths are the unstrained crystal's, and the bare levels the strained film's.", "bare_work_function_eV": 5.42}, "fit": "5 cells of NbN(10-10) on 3 of CaTi₂O₄(001), with [2-423] along [310], in 44.7 Å² and 113 atoms; the film is strained by +4.5% and +0.9% in the plane and −1.4% along its normal", "values": {"work_of_separation_J_per_m2": 2.42, "shortest_distance_across_A": 1.96, "contact_potential_eV": 2.55}, "standard_errors": {}, "definitions": {"work_of_separation_J_per_m2": "The energy to part the interface into two relaxed slabs, with the film still strained.", "shortest_distance_across_A": "The shortest distance between an atom of the substrate and one of the film.", "contact_potential_eV": "The film's work function less the substrate's, on the bare faces that join."}, "search": ["the learned potential PET-MAD, with D3's dispersion, relaxed 32 placings of 2 pairs of endings, and has a work of separation of 2.40 J/m² for this one", "CaTi₂O₄ ends, before relaxing and in one cell of its face, in O, Ti at 0.4 Å, O at 1.1 Å, Ti at 1.7 Å", "NbN ends, before relaxing and in one cell of its face, in N, Nb at 0.9 Å, N at 2.6 Å"], "other_endings": ["in the same DFT with CaTi₂O₄ ending in CaO, O at 1.4 Å, Ti at 1.9 Å, O at 2.5 Å, which ranks 0.28 J/m² behind: contact potential +2.74 eV and work of separation 2.12 J/m², with a bare work function of 2.68 eV for CaTi₂O₄ and N–Ca nearest across (its joined cell's furthest atom, of O, moved 0.35 Å)"], "bonding": "shortest distance across 1.96 Å (N–Ti, the film's atom first); contacts within 1.17 times their covalent radii and 0.7 Å of both atoms' shortest: N–Ti 9.0 per nm² at 1.96–2.29 Å, Nb–O 6.7 per nm² at 2.25–2.49 Å, Nb–Ti 2.2 per nm² at 2.87 Å", "structure": {"cell_A": [[4.605, 4.85, 0.0], [-4.605, 4.85, 0.0], [0.0, 0.0, 40.32]], "symbols": "Ca O O Ti O Ti O Ca O O Ti O Ti O Ca O O Ti O Ti O Ca O O Ti O Ti O Ca O O Ti O Ti O Ca O O Ti O Ti O Ca O O Ti O Ti O Ca O O Ti O Ti O Ca O O Ti O Ti O Nb N Nb N Nb N Nb N Nb N Nb N Nb N Nb N Nb N Nb N Nb N Nb N Nb N Nb N Nb N Nb N Nb N Nb N Nb N Nb N Nb N Nb N Nb N Nb N Nb N", "substrate_atoms": 63, "positions_from_the_learned_potential_A": [[1.54, 5.9, 7.31], [-3.07, 4.35, 7.28], [0.0, 7.09, 8.55], [-3.07, 3.65, 8.99], [-1.53, 4.85, 9.69], [0.0, 6.06, 10.33], [1.54, 7.44, 10.73], [-0.0, 8.53, 12.16], [0.0, 5.44, 12.16], [1.54, 7.44, 13.6], [0.0, 6.05, 14.02], [-1.54, 4.85, 14.67], [-3.07, 3.65, 15.31], [0.0, 7.11, 15.74], [1.53, 6.01, 17.23], [-3.07, 4.31, 17.09], [0.03, 7.18, 18.62], [-3.08, 3.67, 18.96], [-1.52, 4.96, 19.44], [0.05, 6.3, 20.56], [1.71, 7.65, 20.59], [-1.53, 5.9, 7.31], [3.07, 4.35, 7.28], [1.54, 2.24, 8.55], [3.07, 3.65, 8.99], [-4.6, 4.85, 9.69], [-3.07, 6.06, 10.33], [-1.53, 7.44, 10.73], [1.54, 3.68, 12.16], [-3.07, 5.44, 12.16], [-1.54, 7.44, 13.6], [-3.07, 6.05, 14.02], [0.0, 0.0, 14.67], [3.07, 3.65, 15.31], [1.54, 2.26, 15.74], [-1.52, 6.04, 17.23], [3.06, 4.24, 17.15], [1.47, 2.33, 18.53], [3.03, 3.64, 19.07], [-0.06, 0.07, 19.53], [-3.09, 6.01, 20.27], [-1.63, 7.29, 20.54], [0.0, 1.05, 7.31], [0.0, 4.35, 7.28], [-1.53, 2.24, 8.55], [0.0, 3.65, 8.99], [1.54, 4.85, 9.69], [3.07, 6.06, 10.33], [0.0, 2.59, 10.73], [-1.54, 3.68, 12.16], [3.07, 5.44, 12.16], [0.0, 2.59, 13.6], [3.07, 6.05, 14.02], [1.54, 4.85, 14.67], [0.0, 3.65, 15.31], [-1.54, 2.26, 15.74], [-0.01, 1.17, 17.18], [0.01, 4.27, 17.13], [-1.49, 2.34, 18.56], [0.0, 3.68, 19.06], [1.51, 4.99, 19.6], [3.05, 6.18, 20.36], [0.09, 2.58, 20.66], [0.27, 2.6, 33.03], [-0.65, 4.54, 32.29], [0.74, 4.06, 30.59], [-0.19, 6.0, 29.74], [0.28, 2.61, 28.07], [-0.64, 4.55, 27.23], [0.73, 4.04, 25.55], [-0.2, 5.99, 24.76], [1.18, 5.49, 23.09], [-0.6, 4.76, 22.2], [3.96, 4.54, 33.03], [3.04, 6.48, 32.29], [-0.19, 1.15, 30.59], [-1.11, 3.09, 29.74], [3.96, 4.55, 28.07], [3.04, 6.49, 27.23], [-0.18, 1.15, 25.53], [-1.12, 3.11, 24.63], [0.29, 2.66, 22.88], [3.03, 6.35, 22.33], [-1.57, 6.48, 33.03], [2.12, 3.57, 32.29], [-1.11, 7.94, 30.59], [2.58, 5.03, 29.74], [-1.57, 6.49, 28.07], [2.12, 3.58, 27.23], [-1.11, 7.94, 25.56], [2.61, 5.02, 24.78], [3.91, 4.5, 23.03], [2.11, 3.64, 22.49], [-2.49, 3.57, 33.03], [-3.41, 5.51, 32.29], [-2.03, 5.03, 30.59], [1.66, 2.12, 29.74], [-2.49, 3.58, 28.07], [-3.41, 5.52, 27.23], [-2.03, 5.02, 25.53], [1.62, 2.12, 24.72], [-1.58, 6.49, 23.06], [-3.39, 5.49, 22.2], [1.2, 5.51, 33.03], [0.27, 7.45, 32.29], [1.66, 6.97, 30.59], [0.73, 8.91, 29.74], [1.2, 5.52, 28.07], [0.28, 7.46, 27.23], [1.67, 6.98, 25.54], [-3.84, 4.04, 24.68], [-2.5, 3.55, 22.89], [0.21, 7.34, 22.39]], "relaxed_positions_A": [[1.54, 5.9, 7.31], [-3.07, 4.35, 7.28], [0.0, 7.09, 8.55], [-3.07, 3.65, 8.99], [-1.53, 4.85, 9.69], [0.0, 6.06, 10.33], [1.54, 7.44, 10.73], [0.0, 8.53, 12.16], [0.0, 5.44, 12.16], [1.54, 7.44, 13.6], [0.0, 6.05, 14.02], [-1.54, 4.85, 14.67], [-3.07, 3.65, 15.31], [0.0, 7.11, 15.74], [1.53, 6.0, 17.25], [-3.07, 4.31, 17.09], [-0.0, 7.16, 18.63], [-3.1, 3.68, 18.96], [-1.5, 4.95, 19.43], [0.08, 6.24, 20.55], [1.73, 7.69, 20.59], [-1.53, 5.9, 7.31], [3.07, 4.35, 7.28], [1.54, 2.24, 8.55], [3.07, 3.65, 8.99], [-4.6, 4.85, 9.69], [-3.07, 6.06, 10.33], [-1.53, 7.44, 10.73], [1.54, 3.68, 12.16], [-3.07, 5.44, 12.16], [-1.54, 7.44, 13.6], [-3.07, 6.05, 14.02], [0.0, 0.0, 14.67], [3.07, 3.65, 15.31], [1.54, 2.26, 15.74], [-1.52, 6.04, 17.22], [3.05, 4.22, 17.17], [1.49, 2.3, 18.55], [3.04, 3.6, 19.08], [-0.12, 0.07, 19.53], [-3.1, 5.98, 20.27], [-1.61, 7.22, 20.62], [0.0, 1.05, 7.31], [0.0, 4.35, 7.28], [-1.53, 2.24, 8.55], [0.0, 3.65, 8.99], [1.54, 4.85, 9.69], [3.07, 6.06, 10.33], [0.0, 2.59, 10.73], [-1.54, 3.68, 12.16], [3.07, 5.44, 12.16], [0.0, 2.59, 13.6], [3.07, 6.05, 14.02], [1.54, 4.85, 14.67], [0.0, 3.65, 15.31], [-1.54, 2.26, 15.74], [-0.02, 1.17, 17.18], [0.01, 4.26, 17.14], [-1.5, 2.32, 18.56], [-0.06, 3.64, 19.05], [1.49, 4.97, 19.57], [2.98, 6.19, 20.44], [0.08, 2.57, 20.66], [0.3, 2.68, 33.01], [-0.62, 4.62, 32.27], [0.76, 4.13, 30.57], [-0.16, 6.07, 29.72], [0.3, 2.68, 28.04], [-0.62, 4.62, 27.21], [0.75, 4.12, 25.54], [-0.19, 6.07, 24.73], [1.22, 5.57, 23.09], [-0.57, 4.81, 22.21], [3.98, 4.62, 33.01], [3.06, 6.56, 32.27], [-0.16, 1.22, 30.57], [-1.08, 3.16, 29.72], [3.98, 4.62, 28.04], [3.06, 6.56, 27.21], [-0.15, 1.24, 25.52], [-1.08, 3.18, 24.62], [0.3, 2.73, 22.89], [3.06, 6.45, 22.38], [-1.54, 6.56, 33.01], [2.14, 3.65, 32.27], [-1.08, 8.01, 30.57], [2.6, 5.1, 29.72], [-1.54, 6.56, 28.04], [2.14, 3.65, 27.21], [-1.08, 8.01, 25.54], [2.63, 5.11, 24.76], [3.95, 4.57, 23.04], [2.16, 3.75, 22.49], [-2.47, 3.65, 33.01], [-3.39, 5.59, 32.27], [-2.0, 5.1, 30.57], [1.68, 2.19, 29.72], [-2.46, 3.65, 28.04], [-3.38, 5.59, 27.21], [-2.01, 5.09, 25.52], [1.66, 2.18, 24.68], [-1.56, 6.59, 23.02], [-3.38, 5.55, 22.21], [1.22, 5.59, 33.01], [0.3, 7.53, 32.27], [1.68, 7.04, 30.57], [0.76, 8.98, 29.72], [1.22, 5.59, 28.04], [0.3, 7.53, 27.21], [1.69, 7.07, 25.53], [-3.81, 4.12, 24.67], [-2.48, 3.62, 22.9], [0.24, 7.42, 22.42]], "largest_force_eV_per_A": 0.054}, "run_times": ["structure search with the learned potential PET-MAD and D3 (113 atoms): 137 s on 16 vCPUs (AMD EPYC).", "r²SCAN+rVV10 relaxation of a slab in our DFT code, 3 runs (63 to 113 atoms): 364 to 2,150 s each on 16 vCPUs (AMD EPYC, Intel Xeon).", "r²SCAN+rVV10 single point of a slab in our DFT code, 3 runs (63 to 113 atoms): 137 to 1,161 s each on 16 vCPUs (AMD EPYC, Intel Xeon).", "r²SCAN+rVV10 relaxation of a slab in our DFT code, 2 runs (50 to 113 atoms): 71 to 573 s each on 16 vCPUs (Intel Xeon).", "r²SCAN+rVV10 single point of a slab in our DFT code, 2 runs (50 to 113 atoms): 33 to 562 s each on 16 vCPUs (Intel Xeon)."]}